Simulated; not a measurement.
{"formula": "Ba2MnTe2F2", "space_group": "P-4m2", "property": "effective masses", "method": {"name": "r²SCAN+rVV10 without spin–orbit coupling or phonons, as the bare bands' conductivity masses, averaged over each edge's carriers at 300 K", "program": "The DFT code and BoltzTraP2 26.3.1", "known_error": "We have no test on magnets, whose masses depend strongly on the functional."}, "notes": ["A carrier's mass is the harmonic mean over directions.", "The distance to the next band is the least at one k-point, among the states within 0.1 eV of the edge.", "Spin–orbit coupling on its heavy atoms can change the masses markedly.", "The moments are held in their order, which a real crystal may have lost at 300 K. Another order, even of nearly the same energy, can halve or double a heavy mass.", "Values are capped at 50 mₑ. A heavier mass is only rough, and the interpolation's noise can make it far too light.", "The remaining notes are on the crystal's structure and ground state.", "Without a U, the gap in r²SCAN+rVV10 of a compound with moments on an open d shell can be several times too narrow.", "r²SCAN+rVV10 can choose the wrong magnetic order, or give one to a crystal that really has none."], "values": {"electron_mass_mₑ": 0.88, "electron_masses_by_direction_mₑ": {"in the ab plane": 0.62, "along c": 5.1}, "electron_density_of_states_mass_mₑ": 1.0, "effective_density_of_conduction_states_at_300_K_per_cm3": 2.7e+19, "distance_to_the_next_conduction_band_of_its_spin_eV": 0.14, "hole_mass_mₑ": 1.7, "hole_masses_by_direction_mₑ": {"in the ab plane": 1.1, "along c": "over 50"}, "hole_density_of_states_mass_mₑ": 2.9, "effective_density_of_valence_states_at_300_K_per_cm3": 1.3e+20, "distance_to_the_next_valence_band_of_its_spin_eV": 0.27}, "structure": {"cell": {"a": 4.446, "c": 9.55}, "sites": [["Ba", "2g", 0, 0.5, 0.3496], ["Mn", "1a", 0, 0, 0], ["Te", "2g", 0, 0.5, 0.8341], ["F", "1c", 0.5, 0.5, 0.5], ["F", "1d", 0, 0, 0.5]], "relaxed_in": "r²SCAN+rVV10", "starting_structure": "a calculated one from the Open Quantum Materials Database"}, "ground_state": {"method": "r²SCAN+rVV10", "program": "dft", "energy_above_hull_meV_per_atom": 0, "magnetic_order": "antiferromagnetic"}, "notes_on_the_results": {"notes": ["Holes: 1.13 mₑ in the ab plane and 2100 along c, with a harmonic mean of 1.70. Their density-of-states mass, with all bands and valleys, is 2.94 mₑ. At the edge's own wavevector, the next band of its spin lies 0.38 eV lower. Among the states within 0.1 eV of the edge, that vertical distance falls to about 0.27 eV.", "The magnetic cell is twice as large as the crystal's primitive cell. That folds the bands, so the next band can be the same one, brought from another wavevector."]}, "run_times": {"this_property": ["r²SCAN+rVV10 single point with band energies, 6 runs (14 atoms, 100 k-points, spin-polarised): from 18 s (bands at 1 k-point) to 2.5 min (bands at 320 k-points) on 16 vCPUs (AMD EPYC), summing to 7.7 min.", "BoltzTraP2, band interpolation and Boltzmann transport (14 atoms, 12 bands, 366 irreducible k-points): 6 s on 4 vCPUs (AMD EPYC).", "Together these used 2.1 vCPU-hours."]}}